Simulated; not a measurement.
{"formula": "Ba5Sb4", "space_group": "Cmce", "property": "relaxed structure and formation energy", "method": {"name": "r²SCAN+rVV10", "program": "dft", "known_error": "On compounds with a large volume per atom in our tests, it missed measured formation enthalpies by 0.06 eV per atom and volumes by 1.7% on average. Its competing phases and elements may have used one too. Put on one zero, their energies agreed within 0.13 meV per atom in nine of ten, but about one magnetic run in fifty ended in another state."}, "notes": ["A learned potential took the relaxation's first steps, and DFT finished it. No distortion of lower symmetry was looked for, except any that an order of spins or orbitals brings, so the crystal may be unstable against one.", "The values with spin–orbit coupling rest on a further run, with no atom moved. All the others leave it out.", "The hull is built from a list of measured and predicted phases of these elements, in the same method. Most of those were relaxed by a learned potential and then loosely by DFT, which in a few left the potential's cell as it was.", "A label such as Ba1 counts that element's sites, in the structure's order.", "The formation energy is relative to bcc Ba and rhombohedral Sb."], "caution": "Some of these results are doubtful; see the notes after them.", "structure": {"cell": {"a": 17.788, "b": 9.055, "c": 9.102}, "sites": [["Ba", "4a", 0, 0, 0], ["Ba", "16g", 0.1462, 0.1697, 0.3342], ["Sb", "8d", 0.1987, 0, 0], ["Sb", "8f", 0, 0.1129, 0.6127]], "relaxed_in": "r²SCAN+rVV10", "before_relaxation": {"source": "a measured one from the Crystallography Open Database", "space_group": "Cmce", "cell": {"a": 17.749, "b": 9.021, "c": 9.059}, "sites": [["Ba", "4a", 0, 0, 0], ["Ba", "16g", 0.1461, 0.17, 0.3341], ["Sb", "8d", 0.1985, 0, 0], ["Sb", "8f", 0, 0.1128, 0.613]]}}, "values": {"formation_energy_eV_per_atom": -1.316, "energy_above_hull_meV_per_atom": 0, "cohesive_energy_eV_per_atom": 3.79, "band_gap_eV": 0.45, "gap_is_direct": false, "least_direct_gap_eV": 0.81, "density_g_per_cm3": 5.32, "volume_Å3_per_atom": 40.72, "magnetic_order": "none", "formation_energy_with_spin_orbit_eV_per_atom": -1.319, "band_gap_with_spin_orbit_eV": 0.43, "least_direct_gap_with_spin_orbit_eV": 0.76, "dimensions_of_bonding": 3, "is_polar": false, "nearest_neighbours_Å": {"Sb–Sb": 2.9, "Ba–Sb": 3.48}, "neighbours": {"Ba1": "6 Sb (2 at 3.54, 2 at 3.65 and 2 at 3.67 Å) and 8 Ba (4 at 4.24 and 4 at 4.29 Å)", "Ba2": "6 Sb at 3.48 to 3.83 Å and 4 Ba at 4.00 to 4.31 Å", "Sb1": "7 Ba at 3.48 to 3.54 Å", "Sb2": "1 Sb at 2.90 Å and 8 Ba at 3.65 to 3.83 Å"}, "lowest_mixture_of_other_formulas": [{"formula": "Ba11Sb10", "space_group": "Immm", "share_of_atoms": 0.583, "formation_energy_eV_per_atom": -1.262, "structure_is_from": "the Materials Project"}, {"formula": "Ba3Sb2", "space_group": "Pnma", "share_of_atoms": 0.417, "formation_energy_eV_per_atom": -1.299, "structure_is_from": "our own calculations"}], "energy_above_that_mixture_meV_per_atom": -38}, "measured": ["Measured at an unlisted temperature: a = 17.749 Å, b = 9.021 Å and c = 9.059 Å (Derrien et al., Acta Crystallographica C, 1999; COD 2008660). The relaxed volume is 1.1% larger. In the measured cell, the relaxed fractional coordinates put every atom within 0.01 Å of its measured place.", "Measured on Ba5Sb4 (Gd5Si4 type, Pnma): density 5.37 g/cm³ (X-ray density, X-ray diffraction)."], "notes_on_the_results": {"notes": ["With a gap as narrow as this crystal's, r²SCAN+rVV10 can put the wrong valley lowest, as it does in Ge.", "Another structure of this formula, one from the Materials Project in space group Pnma, is level with the crystal, and has nearly the same volume.", "The relaxed crystal is itself among the listed phases, one from the Materials Project, and the Materials Project or the COD lists a sample in its space group.", "No moments survive from a start with parallel spins.", "The band gap is indirect, from Γ to a point near k = (0.03, 0, 0.44). The least direct gap lies at a point near k = (0.08, 0.36, 0.02). Here k is in the reciprocal axes of the conventional cell.", "In r²SCAN+rVV10, a gap as narrow as this crystal's is often half the real one, or less."]}, "run_times": {"relaxation_and_ground_state": ["The learned potential PET-MAD, first guess at the structure, which DFT may not use (18 atoms): 8 s on 4 vCPUs (Intel Xeon).", "r²SCAN+rVV10 single point, 2 runs (18 atoms, 3×3×3 k-mesh): 18 s and 25 s (spin-polarised) on 4 vCPUs (Intel Xeon).", "r²SCAN+rVV10 relaxation (18 atoms, 36 k-points, 7 steps): 48 s on 4 vCPUs (AMD EPYC 9R45).", "r²SCAN+rVV10 relaxation (18 atoms, 72 k-points, 2 steps): 9 s on 16 vCPUs (AMD EPYC).", "r²SCAN+rVV10 single point with band energies (18 atoms, 36 k-points, bands at 52 k-points): 21 s on 16 vCPUs (AMD EPYC).", "r²SCAN+rVV10 single point with band energies, 2 runs (18 atoms, 36 k-points): 32 s (bands at 7 k-points) and 58 s (bands at 52 k-points) on 4 vCPUs (Intel Xeon).", "r²SCAN+rVV10 single point with band energies (18 atoms, 36 k-points, bands at 44 k-points): 3 s on one H100 GPU.", "r²SCAN+rVV10+SOC single point with band energies (18 atoms, 3×3×3 k-mesh, bands at 12 k-points): 69 s on 4 vCPUs (AMD EPYC 9R45).", "Together these used 25 vCPU-minutes and 3 s of an H100."]}}